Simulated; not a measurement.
{"film": "amorphous In–Ga–Zn oxide (In:Ga:Zn = 3:1:1)", "defect": "an oxygen vacancy", "method": "Plane-wave PAW DFT in VASP 6.6.1, with the potentials In_d, Ga_d_GW, Zn, O and H, at 450 eV, in a periodic amorphous cell of about 72 metal atoms, made self-consistent at the one k-point (¼, ¼, ¼). Each run begins with a rough one in PBEsol, which in a charged cell gives a BRMIX warning, as it starts from neutral atoms. Every run is a single point at a structure that r²SCAN relaxed in our DFT code, in a cell that a learned potential had quenched. A defect's structure is a minimum from a search about one site. It needn't be the lowest there, nor its charge the stable one. The cell has one defect for about 100 O, and a uniform background cancels any charge. Its O are matched to the perfect film's by the least movement, which also names any vacant site, and a distance from the defect is from the nearest of that site and its H. r²SCAN and LAK are meta-GGAs, and HSE06 is a screened hybrid. A shift is a core electron's binding energy, as XPS sees it, less its element's mean in the perfect cell. An initial-state shift has no hole, and is that of the depth of r²SCAN's 1s level, for the metals too. A shift with the hole comes from the cost in total energy of taking an electron from one atom's O 1s, In 3d, Ga 2p or Zn 2p shell and out of the cell, while the valence electrons relax, without spin, and the atoms and the other core electrons are held. That cost less the 1s level's depth is set against its mean over eight O, or two atoms of that metal, drawn at random from the perfect cell, and the difference is added to the initial-state shift. A defect's cell is aligned with the perfect one on the levels of the half of the atoms that lie furthest from the defect. The atoms described are any hydroxyl's O, the nearest metal to any H on metal and, where electrons are trapped, the nearby metal or pair of metals whose spheres gain most s electrons in r²SCAN. Beside an H, those must also match the metals that hold the electrons in our DFT code. If that leaves no O or no metal, the most changed one is added, which is that within 4 Å whose 1s level the defect moves most, up or down. In, Ga and Zn count as bonded to O within 2.65, 2.35 and 2.5 Å, and to H within 2.45, 2.2 and 2.25, and H to O within 1.3.", "film's_making": "The film is modelled by 8 cubic, periodic and stoichiometric cells of 168 atoms, with no surface and no hydrogen of their own. A learned potential cooled each from a melt, at 10 K/ps from 1,900 to 700 K, at no pressure. r²SCAN relaxed the cells to zero pressure, though a cube keeps a shear stress of about 1 GPa, and aged them: it put a vacancy (neutral, and +2) or a proton at each O, or a hydride beside each metal atom, relaxed, undid that and relaxed again, and kept any form that was over 0.04 eV lower with no O–O or metal–metal bond. A wider search can still find lower ones. A sputtered or ALD film isn't made so, and its structure may differ.", "known_errors": "An initial-state shift can have the wrong sign beside a defect: in our first 450 or so defects, r²SCAN's hole added 0.4 to 1.0 eV at a hydroxyl, and took 0.3 to 1.0 eV from a metal with trapped electrons, 0.2 ± 0.1 from a hydride's metal and 0.1 ± 0.2 from an O beside a vacancy. Beside a charged defect that was alone, with no free carriers, the shifts would be roughly 0.2 eV higher for each positive charge and lower for each negative one, which can be 100% of them, and that isn't added. The few drawn atoms leave the zero of the shifts with a hole unsure by about 0.04 eV, or 8% of a shift of 0.5 eV. In five defects' cells, a cutoff of 600 eV or four k-points moved r²SCAN's shifts by at most 0.01 eV, or 2% of their mean size. Between gases, such shifts were within about 5% of those of PySCF with all electrons, though each metal had only two or three gases. No larger cell was tried, and no second code has repeated a film.", "lab_check": "Against hydroxyls' measured O 1s shifts in eight crystalline hydroxides and oxyhydroxides, r²SCAN's were 14% (0.16 eV) off on average, mostly too small, which passes our bar of 25%. LAK's and HSE06's were 12% off. In amorphous InGaZnO₄, ZnGa₂O₄ and ZnAl₂O₄, seven separations of O 1s from a metal's line, less the same in that metal's own oxide, were 92% (0.23 eV) off in r²SCAN, which misses that bar, though the sources themselves scatter by 0.1 to 0.3 eV. The shifts of metal–metal bonds in GaSe and InSe had the right sign and were 33% too small, but are too few for a test. No shift at a vacancy or a hydride was checked.", "series": "XPS shifts: oxygen vacancies in amorphous In–Ga–Zn oxide (In:Ga:Zn = 3:1:1)", "cell": {"name": "cell 1, site 124", "atoms_with_no_defect": "In42 Ga14 Zn14 O98", "side_Å": 13.01, "film's_density_g/cm³": 6.27}, "charge": "+2", "metals_about_the_vacant_site_in_the_perfect_film": "In2Zn2", "atoms_within_4_Å_of_the_defect_or_described_below,_by_their_numbers_in_this_cell,_xyz_in_Å": "the vacant site: 0.00 0.00 0.00; O 127: 1.35 -0.31 1.08; In 9: -0.13 1.20 1.54; O 134: -0.03 2.13 -0.60; Zn 58: 1.81 -1.30 -0.48; Zn 67: 0.35 0.93 -2.07; O 82: -1.81 0.12 1.85; O 95: -1.48 -2.30 -0.75; O 92: 1.55 -0.58 -2.38; In 18: -2.25 -1.72 1.05; O 142: -1.50 0.19 -2.79; Zn 61: 0.84 -1.48 2.89; O 109: -0.56 -2.62 2.03; In 21: 3.08 1.05 0.90; Zn 69: -1.49 -1.72 -2.58; O 113: 1.62 2.39 1.93; O 151: 0.46 0.41 3.53; O 101: -1.73 2.80 1.50; O 146: 3.63 -0.41 -0.52; O 117: 2.14 -3.17 -0.41; In 36: 1.36 3.62 0.22; O 77: -3.31 1.87 -0.85; In 30: -3.43 1.32 1.37; O 158: 2.96 2.53 -0.61", "about_this_form": ["The film doesn't go back once this defect is undone, so its changes include a lasting rearrangement."], "atoms": [{"line": "O 1s of atom 92", "is": "the most changed O within 4 Å", "neighbours_(and_how_many_O_each_metal_has)": "Zn at 1.95 Å (4 O), Zn at 1.96 Å (4 O), Zn at 2.05 Å (4 O), In at 2.23 Å (6 O)", "from_the_defect_Å": 2.9, "in_the_perfect_film": "Zn at 1.91 Å (4 O), Zn at 2.03 Å (5 O), In at 2.16 Å (6 O), Zn at 2.28 Å (5 O)", "moved_from_there_Å": 0.08, "initial-state_shift_in_r²SCAN_eV": 0.61, "of_which_the_change_from_the_perfect_film_eV": 0.76, "shift_with_the_hole_eV": {"r²SCAN": 0.53, "LAK": 0.51, "HSE06": 0.53}}, {"line": "Zn 2p of atom 67", "is": "the most changed metal within 4 Å", "neighbours": "O at 1.93, 1.96, 2.02 and 2.12 Å; nearest metal Zn at 3.10 Å", "from_the_defect_Å": 2.3, "in_the_perfect_film": "O at 2.03, 2.03, 2.05, 2.12 and 2.15 Å; nearest metal Zn at 2.91 Å", "moved_from_there_Å": 0.23, "initial-state_shift_in_r²SCAN_eV": 0.69, "of_which_the_change_from_the_perfect_film_eV": 0.83, "shift_with_the_hole_eV": {"r²SCAN": 0.74, "LAK": 0.79, "HSE06": 0.8}}], "other_atoms_within_4_Å": {"columns": "the atom (and its neighbours), its distance from the defect in Å, its initial-state shift in r²SCAN, and the change in that from the perfect film, in eV", "rows": ["O 127 (In2Zn2, was InZn3) 1.76 0.17 0.22", "In 9 (6 O, was 5 O) 1.95 0.00 0.18", "O 134 (In3Zn) 2.21 0.57 0.48", "Zn 58 (4 O, was 5 O) 2.28 0.20 0.40", "O 82 (In3) 2.59 -0.17 0.36", "O 95 (In2Zn) 2.84 0.01 0.35", "In 18 (5 O, was 6 O) 3.02 -0.36 0.18", "O 142 (InGaZn2) 3.17 1.16 0.33", "Zn 61 (5 O) 3.35 0.18 0.04", "O 109 (In3Zn) 3.36 0.04 -0.09", "In 21 (5 O) 3.37 -0.06 -0.16", "Zn 69 (4 O) 3.44 0.29 0.12", "O 113 (In4) 3.47 0.53 0.03", "O 151 (In3Zn) 3.59 0.09 0.50", "O 101 (In3Ga) 3.62 0.44 -0.12", "O 146 (InGaZn2) 3.69 -0.17 0.05", "O 117 (In2Zn) 3.85 0.28 0.46", "In 36 (5 O) 3.87 0.43 0.17", "O 77 (In3Ga) 3.89 0.62 0.46", "In 30 (6 O, was 7 O) 3.92 0.38 0.02", "O 158 (In3) 3.94 0.00 0.12"]}, "initial-state_shifts_in_r²SCAN_of_the_cell's_97_O": {"mean_change_from_the_perfect_film_of_the_14_within_4_Å_eV": 0.28, "greatest_eV": {"here": 1.16, "at_the_same_sites_in_the_perfect_film": 0.86}, "number_over_+0.8_eV": {"here": 3, "at_the_same_sites_in_the_perfect_film": 3}}, "rough_addition_to_the_shifts_beside_the_defect_if_it_were_alone,_with_no_background_or_free_carriers,_as_a_point_charge_in_the_film's_calculated_static_permittivity_eV": 0.37, "mean_seconds_for_one_hole_on_16_vCPUs,_with_the_last_two_starting_from_r²SCAN's_orbitals": {"the start in PBEsol": 292, "r²SCAN": 450, "LAK": 579, "HSE06": 3427}, "run_times": ["r²SCAN ground state, with core levels and field gradients, in VASP, 2 runs (167 to 168 atoms): 529 to 672 s each on 16 vCPUs (AMD EPYC, Intel Xeon).", "single points with a core hole in r²SCAN, then LAK, then HSE06, in VASP, 2 runs (167 atoms): 4,693 to 4,808 s each on 16 vCPUs (AMD EPYC, Intel Xeon).", "LAK ground state, with core levels and field gradients, in VASP (167 atoms): 858 s on 16 vCPUs (AMD EPYC).", "HSE06 ground state, with core levels and field gradients, in VASP (167 atoms): 2,311 s on 16 vCPUs (AMD EPYC)."]}